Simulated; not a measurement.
{"material": "amorphous SiO₂/largely crystalline HfO₂ with an oxide layer of 50% Cs and 50% Tl", "family": "dipole layers between amorphous silica and largely crystalline hafnia", "design": {"dopant": "Tl", "codopant": "Cs", "share": 50}, "added_cations_1e14_per_cm2": {"Cs": 3.63, "Tl": 3.63}, "method": "Learned potentials made this structure. NEP89 quenched the two films, and PET-MAD relaxed them, and then, with every mass set to 25 u, melted the middle of the stack at 5000 K, held it at 3200 K for 4.5 ps, cooled it to 1400 K in 9 ps and then to 100 K, and relaxed it. r²SCAN at 500 eV (PAW, Γ point, dipole correction) then relaxed it for up to 12 steps, towards 0.12 eV/Å. Atoms tagged 0 stayed where the potentials put them, and those tagged 2 moved as one body. The undoped stacks' and crystalline oxides' values were calculated beforehand in the DFT code, with the same PAW files. A threshold shift is the vacuum step of a blank, which is the same stack with a layer of HfO₂, less this stack's.", "check_against_measurements": "This method missed its check: for six elements, differences between mean shifts were 0.32 V off, where 0.25 was allowed and predicting no change gives 0.44. That supports a large change's direction, and not its size. The other quantities are unchecked. No measured shift was compared for Cs. No measured shift was compared for Tl.", "limits": "There is no silicon channel, gate metal or fixed charge, and the layer was put at the interface by hand. The potentials have no explicit long-range electrostatics. PET-MAD's energies favour large dipoles more than r²SCAN's do, so it probably exaggerates differences between layers. The slab's free faces can set its gap. The melt's height is fixed by an assumed volume for each oxide, which the added thickness mostly repeats.", "note": "This is one small glass. Its step scatters from glass to glass by 0.6 to 1.2 V, depending on the layer, so only the mean of many is a prediction. A state's shares are as the DFT code divides it among the atoms, and another division would give other shares.", "zero_of_the_shifts": "The blank only adds HfO₂ to HfO₂, which should shift nothing, yet its vacuum step lies 0.26 ± 0.05 V from that of the stack with no layer, for an unknown cause. So the zero of these shifts is unsure by about that much, and those from the blank were mostly more negative than the measured ones.", "threshold_shift_of_all_cells_V": {"mean": -1.722, "standard_error": 0.103, "cells": 122, "mean_from_the_stack_with_no_layer": -1.457}, "r2SCAN": {"vacuum_step_hafnia_less_silica_eV": 0.226, "slab_gap_eV": 3.363, "highest_filled_state_shares": {"Si": 0.0, "O": 0.71, "Hf": 0.04, "Tl": 0.24, "Cs": 0.01}, "lowest_empty_state_shares": {"Si": 0.04, "O": 0.35, "Hf": 0.03, "Tl": 0.48, "Cs": 0.1}, "threshold_shift_V": -1.766, "largest_force_left_eV_per_angstrom": 0.072, "dopants": {"Cs": {"effective_coordination_number": 6.08, "oxygen_bond_angstrom": 3.108, "share_of_its_oxygens_on_Si": 0.4, "share_of_its_oxygens_on_Hf": 0.68}, "Tl": {"effective_coordination_number": 2.8, "oxygen_bond_angstrom": 2.522, "share_of_its_oxygens_on_Si": 0.25, "share_of_its_oxygens_on_Hf": 0.92}}, "Si_O_Si_bridges": 46, "oxygens_on_one_Si": 4, "O_O_bonds": 0}, "structure_from_the_learned_potentials": {"cell_angstrom": [10.5, 10.5, 31.0], "elements": "Si O Si O O O O Si Si Si O Si Si O O O O O Si O O O Si Si O O Si O O Si Si O Si O O O O O Si O O Si O O O O O Si Si O O O O Si Si O O O O O O Si Si O O O O Si O Si O O O Hf Hf O Hf Hf O Hf Hf O O O O O O O O O Hf Hf Hf O O O O O O O Hf Hf Hf Hf O O O O Hf O O O Hf O O Hf O O O O O Hf O O O O O Hf O O O O Hf O Hf Hf Hf Hf O O O O O Hf O Tl Cs O Tl Tl Cs O Cs O Tl Cs", "tags": "111110010000110110011101010101100001001110000101001011000001110010111011222111211211211111222111121211121212111112122212112122121112111112111221111111111111", "positions_angstrom": [[6.386, 6.868, 10.082], [9.136, 5.267, 10.942], [1.778, 4.479, 10.954], [4.381, 1.847, 13.342], [7.169, 0.396, 10.134], [4.228, 0.771, 6.441], [3.615, 0.023, 8.796], [10.208, 6.368, 10.531], [8.544, 1.323, 6.557], [1.654, 8.799, 7.061], [7.317, 7.693, 6.538], [6.32, 3.353, 6.593], [8.105, 5.494, 12.195], [7.509, 3.111, 10.309], [10.498, 6.438, 8.982], [8.641, 6.412, 13.369], [6.767, 6.083, 11.448], [3.289, 8.769, 6.892], [4.272, 9.977, 7.411], [6.52, 8.441, 10.338], [0.037, 9.31, 12.775], [1.116, 1.096, 13.004], [1.027, 1.058, 6.272], [6.029, 2.996, 9.658], [3.034, 5.487, 8.458], [5.103, 2.148, 10.691], [7.544, 6.204, 7.181], [9.65, 7.781, 10.969], [8.376, 9.32, 8.421], [5.374, 1.473, 12.195], [8.079, 2.679, 11.778], [3.107, 3.1, 7.567], [0.102, 6.146, 7.403], [7.594, 2.522, 6.008], [7.888, 10.376, 6.141], [9.616, 2.114, 11.563], [9.104, 5.886, 6.874], [1.35, 9.315, 8.603], [0.608, 10.345, 13.907], [9.682, 10.29, 10.409], [1.082, 5.914, 11.283], [2.081, 4.222, 8.102], [1.308, 1.248, 7.878], [0.946, 4.78, 7.095], [2.177, 1.953, 5.494], [1.396, 3.291, 11.946], [8.712, 1.345, 8.202], [6.71, 9.758, 11.22], [7.343, 9.203, 7.141], [6.665, 4.953, 6.601], [7.007, 1.684, 12.483], [1.139, 9.95, 6.014], [5.372, 10.298, 11.93], [4.096, 5.397, 9.684], [8.544, 0.18, 9.325], [5.803, 9.532, 7.533], [6.145, 2.661, 8.072], [0.892, 7.412, 6.753], [7.179, 6.339, 8.76], [7.979, 3.976, 12.755], [1.376, 3.842, 9.512], [0.746, 1.816, 11.62], [2.012, 0.276, 8.989], [4.918, 3.121, 5.756], [3.337, 4.883, 11.029], [10.025, 1.533, 5.912], [1.572, 0.976, 10.428], [9.448, 9.213, 11.628], [5.355, 4.454, 9.506], [3.613, 2.255, 6.267], [4.753, 6.845, 9.889], [7.959, 9.44, 12.208], [2.136, 9.631, 23.657], [9.142, 7.96, 24.787], [0.403, 5.523, 23.179], [4.277, 5.824, 21.014], [9.197, 2.658, 22.642], [8.478, 6.895, 15.324], [9.152, 4.534, 23.684], [4.294, 3.882, 20.049], [7.465, 5.793, 18.607], [7.393, 6.715, 24.915], [5.594, 2.243, 20.569], [7.28, 1.055, 22.374], [5.64, 1.568, 24.361], [7.34, 8.736, 21.176], [4.87, 9.193, 20.546], [6.84, 7.915, 15.237], [6.105, 4.378, 19.214], [6.045, 7.162, 18.877], [3.883, 0.232, 24.194], [7.384, 0.232, 24.206], [5.64, 7.968, 24.78], [3.911, 1.183, 22.412], [9.642, 8.254, 16.261], [0.394, 1.185, 22.382], [2.24, 3.269, 20.387], [3.895, 9.154, 25.497], [2.112, 0.805, 16.873], [9.143, 1.564, 24.377], [10.162, 0.456, 20.032], [2.139, 1.923, 18.519], [0.662, 9.827, 16.628], [3.903, 5.526, 23.177], [7.417, 3.586, 22.13], [2.142, 1.568, 24.359], [7.389, 2.522, 17.631], [2.131, 7.061, 22.98], [7.479, 2.724, 19.534], [3.953, 3.632, 22.163], [0.473, 2.882, 18.349], [1.554, 8.218, 17.387], [2.16, 2.568, 22.537], [5.653, 4.54, 23.674], [10.072, 9.194, 20.846], [0.382, 0.23, 24.204], [5.633, 7.06, 22.975], [3.892, 6.713, 24.918], [9.297, 2.269, 20.587], [0.388, 9.15, 25.506], [3.791, 3.084, 18.282], [0.182, 6.809, 17.554], [7.382, 9.153, 25.506], [7.406, 6.162, 21.153], [2.152, 4.538, 23.676], [0.393, 6.709, 24.924], [0.017, 5.989, 21.185], [7.408, 5.524, 23.177], [0.396, 3.674, 22.102], [8.804, 4.376, 19.288], [1.142, 5.542, 18.752], [5.642, 9.633, 23.645], [6.341, 10.444, 20.912], [9.096, 7.085, 18.916], [0.286, 4.234, 19.915], [9.082, 7.525, 20.957], [5.655, 2.645, 22.695], [2.139, 7.963, 24.786], [7.472, 5.649, 16.655], [10.075, 0.03, 18.121], [1.82, 9.593, 14.652], [9.146, 7.057, 22.979], [9.136, 9.627, 23.66], [5.692, 7.392, 20.813], [7.583, 0.597, 19.59], [9.399, 3.102, 16.269], [2.257, 8.199, 20.295], [1.624, 0.626, 19.9], [5.039, 6.937, 16.17], [5.642, 3.398, 16.395], [7.419, 10.219, 16.801], [10.172, 5.681, 16.061], [2.24, 3.678, 14.878], [10.103, 0.277, 15.064], [3.986, 0.102, 15.235], [3.035, 8.33, 12.037]]}, "structure_after_r2SCAN": {"cell_angstrom": [10.5, 10.5, 31.0], "elements": "Si O Si O O O O Si Si Si O Si Si O O O O O Si O O O Si Si O O Si O O Si Si O Si O O O O O Si O O Si O O O O O Si Si O O O O Si Si O O O O O O Si Si O O O O Si O Si O O O Hf Hf O Hf Hf O Hf Hf O O O O O O O O O Hf Hf Hf O O O O O O O Hf Hf Hf Hf O O O O Hf O O O Hf O O Hf O O O O O Hf O O O O O Hf O O O O Hf O Hf Hf Hf Hf O O O O O Hf O Tl Cs O Tl Tl Cs O Cs O Tl Cs", "tags": "111110010000110110011101010101100001001110000101001011000001110010111011222111211211211111222111121211121212111112122212112122121112111112111221111111111111", "positions_angstrom": [[6.411, 6.856, 10.106], [9.157, 5.271, 10.941], [1.783, 4.478, 10.956], [4.418, 1.833, 13.347], [7.167, 0.384, 10.12], [4.228, 0.771, 6.441], [3.615, 0.023, 8.796], [10.222, 6.38, 10.538], [8.544, 1.323, 6.557], [1.654, 8.799, 7.061], [7.317, 7.693, 6.538], [6.32, 3.353, 6.593], [8.158, 5.494, 12.224], [7.527, 3.107, 10.302], [10.498, 6.438, 8.982], [8.746, 6.379, 13.393], [6.81, 6.083, 11.476], [3.289, 8.769, 6.892], [4.272, 9.977, 7.411], [6.558, 8.427, 10.35], [0.087, 9.317, 12.771], [1.145, 1.101, 13.006], [1.027, 1.058, 6.272], [6.042, 2.992, 9.664], [3.034, 5.487, 8.458], [5.122, 2.14, 10.693], [7.544, 6.204, 7.181], [9.669, 7.795, 10.968], [8.376, 9.32, 8.421], [5.399, 1.456, 12.193], [8.099, 2.681, 11.777], [3.107, 3.1, 7.567], [0.102, 6.146, 7.403], [7.594, 2.522, 6.008], [7.888, 10.376, 6.141], [9.634, 2.12, 11.568], [9.104, 5.886, 6.874], [1.35, 9.315, 8.603], [0.726, 10.316, 13.908], [9.689, 10.297, 10.402], [1.101, 5.921, 11.276], [2.081, 4.222, 8.102], [1.308, 1.248, 7.878], [0.946, 4.78, 7.095], [2.177, 1.953, 5.494], [1.41, 3.295, 11.95], [8.712, 1.345, 8.202], [6.737, 9.752, 11.223], [7.343, 9.203, 7.141], [6.665, 4.953, 6.601], [7.032, 1.671, 12.464], [1.139, 9.95, 6.014], [5.396, 10.285, 11.929], [4.106, 5.396, 9.684], [8.544, 0.18, 9.325], [5.803, 9.532, 7.533], [6.145, 2.661, 8.072], [0.892, 7.412, 6.753], [7.179, 6.339, 8.76], [7.991, 3.971, 12.752], [1.382, 3.842, 9.51], [0.763, 1.818, 11.63], [2.012, 0.276, 8.989], [4.918, 3.121, 5.756], [3.348, 4.87, 11.024], [10.025, 1.533, 5.912], [1.575, 0.989, 10.416], [9.483, 9.226, 11.637], [5.361, 4.448, 9.503], [3.613, 2.255, 6.267], [4.776, 6.832, 9.909], [7.99, 9.456, 12.213], [2.576, 9.481, 23.697], [9.582, 7.81, 24.827], [0.843, 5.373, 23.219], [4.707, 5.682, 21.061], [9.636, 2.509, 22.687], [8.756, 6.77, 15.403], [9.592, 4.384, 23.725], [4.722, 3.719, 20.106], [7.9, 5.656, 18.727], [7.833, 6.565, 24.955], [6.023, 2.099, 20.627], [7.716, 0.914, 22.421], [6.08, 1.417, 24.402], [7.765, 8.602, 21.232], [5.284, 9.052, 20.614], [7.088, 7.732, 15.427], [6.522, 4.235, 19.276], [6.452, 7.022, 18.933], [4.323, 0.082, 24.234], [7.824, 0.081, 24.246], [6.08, 7.818, 24.821], [4.349, 1.042, 22.461], [9.916, 8.155, 16.301], [0.837, 1.042, 22.422], [2.654, 3.128, 20.405], [4.335, 9.004, 25.537], [2.428, 0.7, 16.851], [9.583, 1.414, 24.418], [10.582, 0.314, 20.076], [2.536, 1.798, 18.527], [0.938, 9.733, 16.627], [4.343, 5.376, 23.218], [7.854, 3.445, 22.166], [2.582, 1.418, 24.4], [7.809, 2.419, 17.69], [2.571, 6.911, 23.021], [7.9, 2.579, 19.598], [4.382, 3.485, 22.203], [0.893, 2.79, 18.36], [1.89, 8.132, 17.32], [2.59, 2.422, 22.592], [6.093, 4.39, 23.714], [10.512, 9.058, 20.895], [0.822, 0.08, 24.244], [6.073, 6.91, 23.015], [4.332, 6.563, 24.958], [9.721, 2.107, 20.637], [0.828, 9.0, 25.546], [4.242, 2.88, 18.337], [0.553, 6.703, 17.545], [7.822, 9.002, 25.546], [7.845, 6.025, 21.173], [2.592, 4.388, 23.716], [0.833, 6.559, 24.964], [0.47, 5.862, 21.219], [7.848, 5.374, 23.217], [0.832, 3.532, 22.142], [9.238, 4.226, 19.37], [1.527, 5.448, 18.739], [6.082, 9.482, 23.685], [6.762, 10.306, 20.968], [9.517, 6.961, 18.972], [0.729, 4.13, 19.948], [9.519, 7.394, 21.012], [6.091, 2.502, 22.749], [2.579, 7.813, 24.826], [7.9, 5.492, 16.773], [10.425, -0.084, 18.158], [1.988, 9.569, 14.568], [9.586, 6.906, 23.019], [9.576, 9.477, 23.7], [6.113, 7.264, 20.88], [7.983, 0.462, 19.636], [9.786, 2.985, 16.326], [2.673, 8.037, 20.291], [2.032, 0.484, 19.892], [5.329, 6.864, 16.552], [6.058, 3.368, 16.5], [7.714, 10.147, 16.812], [10.546, 5.616, 16.016], [2.536, 3.595, 14.858], [10.276, 0.2, 15.122], [4.225, 0.017, 15.268], [3.21, 8.09, 12.388]]}, "run_times": ["melt and quench of 2 cells with the learned potential PET-MAD, 64 runs (156 atoms): 1,880 to 4,487 s each on 4 vCPUs (AMD EPYC, Intel Xeon).", "r²SCAN relaxation, 124 runs (156 atoms): 123 to 1,184 s each on 16 vCPUs (AMD EPYC, Intel Xeon).", "HSE06 single point, 4 runs (156 atoms): 455 to 1,571 s each on 16 vCPUs (AMD EPYC, Intel Xeon)."]}